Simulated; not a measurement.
{"property": "capture of carriers at a defect's level", "host": "β-Ga₂O₃", "formula": "Ga2O3", "space_group": "C2/m", "defect": "S on a site of O next to S on a site of O", "symbol": "S_O–S_O", "level": "(+1/0)", "lies_on": "site 1 of O's 3 kinds (3 Ga at a mean 1.91 Å in the crystal) and site 1 of O's 3 kinds (3 Ga at a mean 1.91 Å in the crystal)", "method": "Every value is calculated by DFT, and not measured, in our plane-wave PAW DFT code. Each is under its method's name: the screened hybrid HSE06; DD-r²SCAN, which is r²SCAN with a share of 1/ε∞ = 0.265 of unscreened exact exchange; the middle-range hybrid HISS; or plain r²SCAN, whose gap is too narrow. The cell has 170 sites, on r²SCAN's lattice, with one mean-value k-point and smooth cutoffs centred on 510 eV (HSE06 and HISS) and 540 eV (DD-r²SCAN and r²SCAN). Each charge's start came from a search of many sites, shapes and spins in r²SCAN and HSE06, on an earlier build. HSE06 relaxed those starts. To find two states that a downhill path joins, one charge's structure is then given the other charge and relaxed. Each method relaxed both states at those spins, and followed each along the line through the minima, with closed shells kept unpolarised. Lower electronic states were searched for at both minima's structures, and not at the other points. The points take a looser SCF tolerance than the default, which moved a test's energy by under 0.2 meV. Where the carrier leaves its orbital on the defect, the difference of the two curves is extended as a straight line. Levels have Kumagai and Oba's correction (Phys. Rev. B 89, 195205), and count from that method's own band edges. The ions beyond the cell are added, as a second vibration that a point charge displaces, to the relaxation energies, Huang–Rhys factors, light, barriers and cross-sections. Cross-sections follow Alkauskas, Yan and Van de Walle (Phys. Rev. B 90, 075202), on each method's anharmonic curves. All take HSE06's electron–phonon coupling with the bands within 26 meV of the edge, uncorrected for the cell's charge, and a point charge's Sommerfeld factor at HSE06's harmonic mean mass. That analysis is by our own code. There is no spin–orbit coupling, dispersion term, vibrational entropy or narrowing of the gap by vibrations.", "lab_check": {"result": "This kind missed most of the marks that were set before it was compared with measurements. Only its levels passed. The figures are HSE06's, mostly for Si, Ge and GaN, and no gate oxide or silicon nitride was checked.", "levels": "Passed in HSE06 and DD-r²SCAN, and missed in the other two. 55 of 57 were found, and missed by 0.13 eV on average (10% of the gap), and by up to 0.67. DD-r²SCAN's missed by 0.13, HISS's by 0.18 and r²SCAN's by 0.28. Differences within a host missed by 0.14 eV, which is 90% of their mean size, though those over 0.2 eV had the right sign in 93% of pairs. The only three in oxides (Ga₂O₃ and ZnO) were all about 0.4 eV too shallow (34 to 71% of their depth). HSE06's gaps of GaN and AlN are 8% too narrow, and the other hybrids' 5 to 16% too wide. Oxides' gaps may be further off.", "relaxation_energies": "Missed. 20 were too large by 0.17 eV on average (53% of the measured mean), as an offset and not a factor, and the other hybrids' were larger still. In GaN about 0.07 eV of that comes from how the measured ones are defined. Changes within a host were good to 28%, and those over 0.1 eV had the right sign in 96% of pairs. Ten phonon energies were 37% too low, largely as they leave out the ions beyond the cell.", "light": "Missed. All 16 energies were too low, by 0.45 eV on average (17%; DD-r²SCAN's missed by 12% and HISS's by 11%) and by up to 1.3 in ZnO, though changes over 0.2 eV within a host all had the right sign. Ten widths in GaN were within 11% on average, but their order was unreliable.", "cross_sections": "Missed badly. 30 of 44 got a value. The 16 that release under three times their relaxation energy were off by a median factor of 10, and by up to 10⁵. The other 14 were off by a median factor of about 6,000, and by up to 10¹⁰ or more, nearly all too low, as were all 7 at attractive centres.", "barriers": "Missed. The cross-sections' own had a value for only 11, which missed by 0.02 eV on average, or as much as their size. Of the 16 classical barriers on the curves, 8 were under 0.1 eV, and the rest were 0.12 to 2.3 eV. So a high barrier or a small cross-section here doesn't show that the real capture is slow."}, "known_error": "A random sample, of 69 levels of 25 defects, was repeated in HSE06 in a cell about twice as large, at one k-point. In gaps over 2 eV the levels moved by 0.3% of the gap on average, the relaxation energies by 1.5% of their mean and the barriers by 5% of theirs. In narrower gaps those were 1.3%, 7% and 27%, the last mostly in a few cases. Cross-sections typically moved under twofold, but at worst by over 10⁵ (in Ge). By the later, fuller set of those repeats, about one in nine distances between the minima, and one in seven Huang–Rhys factors, moved by 10% or more. Searching 26 crossings in all coordinates changed their barriers by about 20% of their mean, and lowered 5 by over 0.1 eV. In a small cell, VASP's HSE06 repeated 172 sums of the two relaxation energies to 0.3% of their mean in the wider gaps, and to 0.5% in the narrower. In one more it ended in another electronic state, and was 55% higher. A barrier that rests on an extended curve is rough. Searching 61 defects again, with three times the random moves, found a lower state at 7 of their 183 stable charges (4%).", "definitions": "Q is the mass-weighted distance along the straight line from the higher charge's minimum (x = 0) to the lower's (x = 1). A charge's relaxation energy is its energy at the other's structure above its own minimum. Its phonon energy is from the cell's curvature along Q about that minimum, and its Huang–Rhys factor counts the phonons in its relaxation. A barrier on the curves is the least classical energy at which the two states meet, with the carrier at its band's edge. Tunnelling or a crossing off the line can make a real activation energy far lower, and a repulsive centre's field adds to it. Marcus's is (released − λ)²/4λ, for the mean relaxation energy λ, where the two are within twofold. A capture is inverted if it releases more than the final charge's relaxation energy. Light's energies are vertical ones, between the level and that band's edge. They're given where they lie in the gap and both charges keep the carrier on the defect, and don't show that it glows. A width is at half height, for a Gaussian. It takes one vibration along the line for all those in the cell, and so is narrower than they would give wherever soft and stiff ones both take part. A cross-section is for direct capture by many phonons alone, into one final structure, and is the coefficient over √(3kT/m), with the density-of-states mass. It leaves out capture through excited or hydrogen-like states, other vibrations, Auger capture and light, so a real one can be far larger. The carrier is taken to be in its band, though many oxides trap holes by themselves. A host's atom between the sites, with an empty site beside it, has sometimes just swung aside by about 1 Å, with its bonds whole. A small v is a vacancy.", "notes_with_values_in_HSE06_unless_they_name_another_method": ["In this host HSE06 traps a hole with no defect, about 0.24 eV from its band's edge. So a defect binds one only by as much as its level is deeper than that.", "Some of these results are doubtful; see the notes after them."], "band_gap_eV": {"HSE06": 4.21, "DD-r²SCAN": 5.54, "HISS": 5.39, "r²SCAN": 3.02}, "level_above_valence_band_eV": {"HSE06": 2.13, "DD-r²SCAN": 2.81, "HISS": 2.67, "r²SCAN": 1.36}, "distance_between_the_minima_u½Å": {"HSE06": 2.88, "DD-r²SCAN": 2.94, "HISS": 2.94, "r²SCAN": 2.8}, "longest_move_of_an_atom_Å": {"HSE06": 0.18, "DD-r²SCAN": 0.18, "HISS": 0.18, "r²SCAN": 0.17}, "part_of_each_relaxation_energy_from_ions_beyond_the_cell_eV": 0.3, "states": [{"charge": 1, "net_spin_μB": 1, "structure_in_HSE06": "One S lies 0.37 Å from a 3-fold site of O, with 3 Ga at 2.22 to 2.36 Å and 1 S at 2.44 Å. One S lies 0.37 Å from a 3-fold site of O, with 3 Ga at 2.22 to 2.36 Å and 1 S at 2.44 Å. Those two atoms are 2.44 Å apart.", "relaxation_energy_eV": {"HSE06": 1.08, "DD-r²SCAN": 1.16, "HISS": 1.19, "r²SCAN": 0.95}, "phonon_energy_meV": {"HSE06": 29, "DD-r²SCAN": 30, "HISS": 30, "r²SCAN": 27}, "Huang_Rhys_factor": {"HSE06": 31.0, "DD-r²SCAN": 33.0, "HISS": 33.0, "r²SCAN": 27.0}}, {"charge": 0, "net_spin_μB": 0, "structure_in_HSE06": "One S lies 0.32 Å from a 3-fold site of O, with 3 Ga at 2.19 to 2.28 Å, 1 S at 2.73 Å and 2 O at 2.79 to 2.82 Å. One S lies 0.32 Å from a 3-fold site of O, with 3 Ga at 2.19 to 2.28 Å, 1 S at 2.73 Å and 2 O at 2.79 to 2.82 Å. Those two atoms are 2.73 Å apart.", "relaxation_energy_eV": {"HSE06": 1.25, "DD-r²SCAN": 1.33, "HISS": 1.38, "r²SCAN": 1.12}, "phonon_energy_meV": {"HSE06": 31, "DD-r²SCAN": 32, "HISS": 32, "r²SCAN": 30}, "Huang_Rhys_factor": {"HSE06": 34.0, "DD-r²SCAN": 36.0, "HISS": 37.0, "r²SCAN": 31.0}}], "electron_capture": {"reaction": "S_O–S_O(+1) + e⁻ → S_O–S_O(0)", "centre": "attractive", "energy_released_eV": {"HSE06": 2.08, "DD-r²SCAN": 2.73, "HISS": 2.72, "r²SCAN": 1.66}, "barrier_rests_on_an_extended_curve_in": "DD-r²SCAN", "barrier_on_the_curves_eV": {"r²SCAN": 0.06}, "Marcus's_barrier_eV": {"HSE06": 0.18, "DD-r²SCAN": 0.44, "HISS": 0.4, "r²SCAN": 0.1}, "emitted_light_eV": {"HSE06": 0.84, "DD-r²SCAN": 1.4, "HISS": 1.34, "r²SCAN": 0.54}, "its_width_at_0_K_eV": {"HSE06": 0.55, "DD-r²SCAN": 0.57, "HISS": 0.58}, "absorbed_light_that_frees_the_carrier_eV": {"HSE06": 3.16, "DD-r²SCAN": 3.89, "HISS": 3.91, "r²SCAN": 2.61}, "doubts_on_the_cross_section": "The coupling along the line is very weak, as it is where symmetry forbids it, so other vibrations, or a band just past the edge, may carry the capture. With the coupling at S_O–S_O(+1) instead, HSE06 gives 1.5e-20 cm². An attractive centre often captures much faster through its hydrogen-like states.", "direct_multiphonon_cross_section_at_300_K_cm²": {"HSE06": 1.2e-18, "DD-r²SCAN": 6.1e-21, "HISS": 1.8e-20, "r²SCAN": 7.5e-18}, "its_range_among_the_hybrids_in_decades": 2.3, "in_HSE06": {"coupling_eV_per_u½Å": 0.0007, "coupling_taken_at": "S_O–S_O(0)", "Sommerfeld_factor_at_300_K": 7.7, "coefficient_at_300_K_cm³_per_s": 2.7e-11, "cross_section_cm²": {"150 K": 8.4e-19, "450 K": 1.8e-18}, "its_activation_energy_near_300_K_eV": 0.02}}, "hole_capture": {"reaction": "S_O–S_O(0) + h⁺ → S_O–S_O(+1)", "centre": "neutral", "energy_released_eV": {"HSE06": 2.13, "DD-r²SCAN": 2.81, "HISS": 2.67, "r²SCAN": 1.36}, "barrier_on_the_curves_eV": {"r²SCAN": 0.06}, "Marcus's_barrier_eV": {"HSE06": 0.2, "DD-r²SCAN": 0.49, "HISS": 0.37, "r²SCAN": 0.03}, "emitted_light_eV": {"HSE06": 1.05, "DD-r²SCAN": 1.65, "HISS": 1.48, "r²SCAN": 0.41}, "its_width_at_0_K_eV": {"HSE06": 0.48, "DD-r²SCAN": 0.5, "HISS": 0.5}, "absorbed_light_that_frees_the_carrier_eV": {"HSE06": 3.37, "DD-r²SCAN": 4.14, "HISS": 4.05, "r²SCAN": 2.48}, "doubts_on_the_cross_section": "With the coupling at S_O–S_O(0) instead, HSE06 gives 1.6e-19 cm².", "direct_multiphonon_cross_section_at_300_K_cm²": {"HSE06": 4.4e-18, "DD-r²SCAN": 5e-22, "HISS": 1.3e-20, "r²SCAN": 1.9e-15}, "its_range_among_the_hybrids_in_decades": 3.9, "in_HSE06": {"coupling_eV_per_u½Å": 0.014, "coupling_taken_at": "S_O–S_O(+1)", "Sommerfeld_factor_at_300_K": 1.0, "coefficient_at_300_K_cm³_per_s": 2.7e-11, "cross_section_cm²": {"150 K": 1.7e-18, "450 K": 1.3e-17}, "its_activation_energy_near_300_K_eV": 0.06}}, "agreement_between_methods": {"the_level_lies": {"in the gap's upper half": "HSE06 and DD-r²SCAN", "in the gap's lower half": "HISS and r²SCAN"}, "the_lower_barrier_on_the_curves_is": {"the electron's": "HSE06, DD-r²SCAN and HISS", "neither, within 0.05 eV or both too high": "r²SCAN"}, "the_electron's_capture_is": {"inverted": "HSE06, DD-r²SCAN, HISS and r²SCAN"}, "the_hole's_capture_is": {"inverted": "HSE06, DD-r²SCAN, HISS and r²SCAN"}, "range_of_λ_among_the_hybrids_as_percent_of_its_mean": 10}, "atoms_in_HSE06": {"orbital_that_takes_the_carrier": "By Löwdin's projections at x = 0.5 and one k-point, which can make like atoms differ, it has 34% on S1 (mostly p) and 34% on S2 (mostly p), and 2% on the half of the atoms that is furthest from the defect.", "bonds_and_near_distances_that_change_most_Å_from_+1_to_0": ["S1–S2 2.44 → 2.73", "Ga6–S2 2.362 → 2.208", "Ga5–S1 2.362 → 2.208", "Ga5–O4 2.018 → 2.105", "Ga6–O3 2.019 → 2.105", "O2–Ga6 2.089 → 2.160", "Ga5–O1 2.089 → 2.160"], "columns": "atom | place at x = 0, in Å from the defect's middle | move to x = 1, in Å | moments at x = 0 and 1, in μB | Bader charges likewise", "nearest_atoms": ["S1 | -0.88 0.72 0.45 | -0.02 0.13 0.11 | 0.34 0.00 | -0.77 -0.99", "S2 | 0.88 -0.72 -0.45 | 0.03 -0.13 -0.11 | 0.34 0.00 | -0.77 -0.99", "Ga1 | -1.81 0.76 -1.56 | 0.06 0.02 0.11 | 0.01 0.00 | 1.87 1.85", "Ga2 | 1.81 -0.76 1.56 | -0.06 -0.02 -0.11 | 0.01 0.00 | 1.87 1.85", "Ga3 | 1.62 0.90 -1.91 | -0.02 -0.04 0.02 | 0.01 0.00 | 1.97 1.95", "Ga4 | -1.62 -0.90 1.91 | 0.02 0.04 -0.02 | 0.01 0.00 | 1.96 1.95", "Ga5 | -1.58 2.42 1.93 | -0.06 0.02 -0.02 | 0.05 0.00 | 1.97 1.93", "Ga6 | 1.58 -2.42 -1.93 | 0.06 -0.02 0.02 | 0.05 0.00 | 1.97 1.93", "O1 | -1.73 0.77 3.21 | 0.00 -0.01 0.06 | 0.01 0.00 | -1.34 -1.35", "O2 | 1.73 -0.77 -3.21 | 0.00 0.01 -0.06 | 0.01 0.00 | -1.34 -1.35", "O3 | -0.35 -2.33 -2.51 | -0.01 -0.02 -0.04 | 0.01 0.00 | -1.34 -1.35", "O4 | 0.35 2.33 2.51 | 0.01 0.02 0.04 | 0.01 0.00 | -1.34 -1.35"]}, "curves_in_HSE06": {"columns": "x | Q in u½Å | the cell's energy in eV above its own minimum, of S_O–S_O(+1) | of S_O–S_O(0). Brackets mark a point that the curve leaves out, as one charge's electrons are changing their state there or before it, and a dash one that wasn't obtained.", "points": ["-1.75 | -5.03 | 2.276 | –", "-1.26 | -3.63 | 1.388 | (3.935)", "-0.83 | -2.40 | 0.607 | (2.962)", "-0.42 | -1.20 | 0.147 | 1.868", "0.00 | 0.00 | 0.000 | 0.949", "0.25 | 0.72 | 0.051 | 0.536", "0.50 | 1.44 | 0.202 | 0.239", "0.75 | 2.16 | 0.448 | 0.060", "1.00 | 2.88 | 0.783 | 0.000", "1.38 | 3.98 | 1.458 | 0.142", "1.78 | 5.14 | 2.365 | 0.604", "2.19 | 6.31 | (3.437) | 1.406", "2.61 | 7.51 | – | 2.610"]}, "host_crystal": {"primitive_cell_Å": ["0.0000 3.0398 0.0000", "-1.3888 0.0000 5.6410", "6.1283 -1.5199 0.0022"], "supercell_matrix": [[-2, -2, -1], [-4, 1, 0], [1, -1, -2]], "nearest_image_Å": 12.6, "means_over_directions_in_r²SCAN": {"optical_permittivity": 3.78, "static_permittivity": 11.0, "mean_longitudinal_optical_phonon_meV": 80}, "masses_of_one_band_and_valley_in_HSE06": {"electron": {"density_of_states": 0.27, "harmonic_mean": 0.27}, "hole": {"density_of_states": 3.7, "harmonic_mean": 3.6}}}, "notes_on_the_results": {"notes_with_values_in_HSE06_unless_they_name_another_method": ["S_O–S_O(+1) is never the lowest charge (a negative U), by at least 0.32 eV: +2 and 0 are equal at 2.12 eV from the valence band's edge.", "This S_O–S_O(0) lies 0.33 eV above the lowest that was found at that charge, and so is metastable. The level between the two charges' lowest states is at 1.79 eV from the valence band's edge.", "In the search for starts this pair at 0 lay above its separated parts at every Fermi level, so there it isn't bound, and would last only while they can't move."]}, "run_times": ["HSE06 relaxation and search for lower electronic states in our DFT code, 4 runs (170 atoms): 24 to 29 s each on one H100.", "HSE06 in our DFT code: both charges' relaxations, the points of both curves, and the searches for lower electronic states (170 atoms): 246 s on one H100.", "HSE06 relaxation of the perfect supercell, and band edges in the primitive cell, in our DFT code (170 atoms): 19 s on one H200.", "HSE06 electron–phonon couplings with the band edges in our DFT code (170 atoms): 160 s on one H100.", "DD-r²SCAN in our DFT code: both charges' relaxations, the points of both curves, and the searches for lower electronic states (170 atoms): 231 s on one H100.", "DD-r²SCAN relaxation of the perfect supercell, and band edges in the primitive cell, in our DFT code (170 atoms): 17 s on one H200.", "HISS in our DFT code: both charges' relaxations, the points of both curves, and the searches for lower electronic states (170 atoms): 294 s on one H100.", "HISS relaxation of the perfect supercell, and band edges in the primitive cell, in our DFT code (170 atoms): 51 s on one H200.", "r²SCAN in our DFT code: both charges' relaxations, the points of both curves, and the searches for lower electronic states (170 atoms): 850 s on 32 vCPUs (Intel Xeon 6975P-C).", "r²SCAN relaxation of the perfect supercell, and band edges in the primitive cell, in our DFT code (170 atoms): 20 s on 32 vCPUs (AMD EPYC)."]}